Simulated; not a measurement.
{"formula": "MnHCl4", "space_group": "C2/c", "property": "effective masses", "method": {"name": "r²SCAN+U+rVV10 without spin–orbit coupling or phonons, as the bare bands' conductivity masses, averaged over each edge's carriers at 300 K", "program": "The DFT code and BoltzTraP2 26.3.1"}, "notes": ["A carrier's mass is the harmonic mean over directions.", "The distance to the next band is the least at one k-point, among the states within 0.1 eV of the edge.", "The moments are held in their order, which a real crystal may have lost at 300 K. Another order, even of nearly the same energy, can halve or double a heavy mass.", "Values are capped at 50 mₑ. A heavier mass is only rough, and the interpolation's noise can make it far too light.", "These masses can depend strongly on the U, and with the same U two codes differed by a quarter in one of our tests. Real carriers in such a crystal may hop as small polarons, which are left out.", "The remaining notes are on the crystal's structure and ground state.", "In our tests on five chlorides and bromides, the gap in r²SCAN with a U was up to 1.5 eV too narrow.", "r²SCAN+U+rVV10 can choose the wrong magnetic order, or give one to a crystal that really has none."], "caution": "Some of these results are doubtful; see the notes after them.", "values": {"electron_mass_mₑ": 2.9, "electron_masses_by_direction_mₑ": {"along [101]": 1.1, "at 4° from [10−1]": 12, "along b": "over 50"}, "electron_mass_within_layers_mₑ": 1.9, "electron_density_of_states_mass_mₑ": 5.2, "effective_density_of_conduction_states_at_300_K_per_cm3": 3e+20, "distance_to_the_next_conduction_band_of_its_spin_eV": 0.0, "hole_mass_mₑ": 8.7, "hole_masses_by_direction_mₑ": {"at 2° from [10−1]": 3.2, "at 2° from [101]": 40, "along b": "over 50"}, "hole_mass_within_layers_mₑ": 5.9, "hole_density_of_states_mass_mₑ": 8.1, "effective_density_of_valence_states_at_300_K_per_cm3": 5.8e+20, "distance_to_the_next_valence_band_of_its_spin_eV": 0.05}, "structure": {"cell": {"a": 5.643, "b": 17.145, "c": 5.972, "beta": 95.69}, "sites": [["Mn", "4e", 0, 0.056, 0.25], ["H", "4e", 0, 0.649, 0.25], ["Cl", "8f", 0.2326, 0.0515, 0.5806], ["Cl", "8f", 0.244, 0.347, 0.8954]], "relaxed_in": "r²SCAN+U+rVV10 (U = 1.7 eV on Mn)", "starting_structure": "a calculated one from the Alexandria database"}, "ground_state": {"method": "r²SCAN+U+rVV10", "program": "dft", "energy_above_hull_meV_per_atom": 63, "magnetic_order": "antiferromagnetic"}, "notes_on_the_results": {"notes": ["Electrons: 1.05 mₑ along [101], 12.2 at 4° from [10−1] and 1100 along b, with a harmonic mean of 2.89. Within the layers the mass runs from 1.05 mₑ along [101] to 12.2 at 4° from [10−1], with a harmonic mean of 1.93. Their density-of-states mass, with all bands and valleys, is 5.17 mₑ. At the edge's own wavevector, the next band of its spin lies 0.09 eV higher. Among the states within 0.1 eV of the edge, that vertical distance falls to zero.", "Holes: 3.17 mₑ at 2° from [10−1], 39.8 at 2° from [101] and 160 along b, with a harmonic mean of 8.66. Within the layers the mass runs from 3.17 mₑ at 2° from [10−1] to 39.8 at 2° from [101], with a harmonic mean of 5.88. Their density-of-states mass, with all bands and valleys, is 8.13 mₑ. At the edge's own wavevector, the next band of its spin lies 0.16 eV lower. Among the states within 0.1 eV of the edge, that vertical distance falls to about 0.05 eV.", "The gap of these bands, 0.66 eV, is well under HSE06's, 1.69, but HSE06 can overstate the gaps of such compounds, so either may be the nearer.", "The magnetic cell is twice as large as the crystal's primitive cell. That folds the bands, so the next band can be the same one, brought from another wavevector."], "on_the_method": {"known_error": "We have no test on magnets or on bands as narrow as its holes', whose masses depend strongly on the functional and the U, and whose real carriers often hop as small polarons."}}, "run_times": {"this_property": ["r²SCAN+U+rVV10 single point with band energies, 5 runs (24 atoms, 96 k-points, spin-polarised): from 52 s (bands at 38 k-points) to 2.6 min (bands at 320 k-points) on 16 vCPUs (Intel Xeon), summing to 8.8 min.", "BoltzTraP2, band interpolation and Boltzmann transport (24 atoms, 8 bands, 435 irreducible k-points): 3 s on 4 vCPUs (Intel Xeon).", "Together these used 2.4 vCPU-hours."]}}